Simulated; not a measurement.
{"formula": "SrCuSF", "space_group": "P4/nmm", "property": "electronic permittivity and Born charges", "method": {"name": "HSE06 perturbation theory, with the ions held, on the structure from r²SCAN", "program": "dft", "known_error": "In our tests of HSE06 on 19 crystals without moments, the electronic permittivity was typically 2% from the measured one, and at worst 35% too low."}, "notes": ["The indices and the reflectance, at normal incidence, hold well below the gap and above the vibrations, and the polarisability is by Clausius and Mossotti's relation. A single permittivity is a mean over directions, and the single index and the reflectance follow from the mean electronic permittivity. The principal indices are listed lowest first, and the birefringence is their spread.", "Tensors have x along a and y in the plane of a and b, and a Born tensor is that of the atom at its site's listed position, with a row for each direction of the field.", "The structure's stability wasn't tested in HSE06.", "The remaining notes are on the crystal's structure and ground state.", "r²SCAN puts Cu's and Ag's filled d levels too high, so such a compound's gap is typically 0.6 to 1.1 eV too narrow, and can close."], "values": {"electronic_permittivity": 4.54, "refractive_index": 2.13, "principal_refractive_indices": [1.937, 2.221, 2.221], "birefringence": 0.283, "reflectance_below_the_gap": 0.13, "electronic_polarisability_Å3_per_formula_unit": 8.67, "electronic_permittivity_tensor": [[4.93, 0, 0], [0, 4.93, 0], [0, 0, 3.75]], "born_charges_e": [{"site": "Sr", "mean": 2.78, "tensor": [[2.59, 0, 0], [0, 2.59, 0], [0, 0, 3.15]]}, {"site": "Cu", "mean": 0.76, "tensor": [[0.98, 0, 0], [0, 0.98, 0], [0, 0, 0.33]]}, {"site": "S", "mean": -1.98, "tensor": [[-2.29, 0, 0], [0, -2.29, 0], [0, 0, -1.35]]}, {"site": "F", "mean": -1.56, "tensor": [[-1.29, 0, 0], [0, -1.29, 0], [0, 0, -2.12]]}]}, "structure": {"origin_choice": 2, "cell": {"a": 3.935, "c": 8.663}, "sites": [["Sr", "2c", 0.25, 0.25, 0.3308], ["Cu", "2a", 0.75, 0.25, 0], ["S", "2c", 0.25, 0.25, 0.8396], ["F", "2b", 0.75, 0.25, 0.5]], "relaxed_in": "r²SCAN", "starting_structure": "a calculated one from the Materials Project"}, "ground_state": {"method": "r²SCAN", "program": "dft", "energy_above_hull_meV_per_atom": 0, "magnetic_order": "none"}, "run_times": {"this_property": ["HSE06 single point (8 atoms, 32 k-points): 9 s on 16 vCPUs (AMD EPYC).", "HSE06 DFPT permittivity and Born charges with their ground state (8 atoms, 32 k-points, 128-point k-mesh for the field's response in a reduced basis, 18-point k-mesh for the exact exchange in that response): 4.1 min on 32 vCPUs (Intel Xeon).", "Together these used 2.2 vCPU-hours."]}}